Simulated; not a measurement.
{"subject": "A step of wet etching: the Si–O bond of SiH(SiH₃)₂–OH, attacked in water by F⁻, with 3 further water molecules", "context": "The cluster is a free molecule that stands for one site of silicon, with no lattice to hold it. The etchant is met in ammonium fluoride and buffered HF. Clusters and etchants are crossed systematically, so this needn't be a workable etch, and one step's rate isn't a film's etch rate.", "cluster_smiles": "[SiH3][SiH:1]([SiH3])[OH:2]", "etchant_smiles": "[F-:3]", "numbered_atoms": "1 is the centre, 2 leaves it, and 3 or an atom like it attacks. Protons on N, O, S and halogens are free to move, so the names are of the starting forms.", "total_charge": -1, "method": {"search": "A learned potential (OrbMol-v2), with a correction for the solvent that we fitted to DFT, searched at random for the complexes, intermediates and saddles, with protons passing directly or by way of the other molecules. It kept only paths on which the named etchant breaks the named bond, though a water may bind the centre too, and which leave the cluster's other bonds whole. So an attack by another of the molecules, on another bond or on a capping group may be faster. Most of that search ran on a quicker network that we taught to copy the potential, which then refined the lowest. All structures are closed shells, so no path by way of radicals, or of the solid's own electrons and holes, was searched.", "structures_and_vibrations": "B3LYP-D4 in PySCF, in a C-PCM continuum of water with SMD's radii (but at least 2 Å for metals), then converged the lowest candidates, followed each saddle downhill to both its ends by relaxations in short steps, and gave the vibrations, by differences of its forces. Its basis is def2-SVP on H to F, and def2-TZVP on heavier atoms without the main groups' f functions, with diffuse functions on N, chalcogens and halogens. Every structure, vibration and energy here is from DFT or beyond. ", "energies": "Final energies are single points by PySCF, in the def2-TZVPD basis with density fitting, in SMD's continuum of water at 25 °C, with SMD18's radii for Br and I and at least 2 Å for each metal. Elements past Kr have def2's scalar-relativistic core potentials, and there is no other relativity, no spin–orbit coupling and no counterpoise correction. The second continuum is C-PCM, with 1.2 times the van der Waals radii (1.32 Å for H, and at least 2.4 Å for metals) and no surface tensions. The values in a vacuum are on the same structures. There most ions with two or more negative charges don't bind their last electrons, which only the basis holds in. CCSD(T) is a composite estimate of its basis limit in a vacuum, with ωB97M-V's solvation energy added: Hartree–Fock in quadruple zeta, MP2's correlation extrapolated from triple and quadruple zeta (both by PySCF), and Psi4's DLPNO-CCSD(T) less its local MP2 in triple zeta, with its normal cut-offs, but for a tight one on pairs and looser ones on triples. The bases are jun-cc-pV(n+d)Z for H, B to F and Al to Cl, cc-pwCVnZ for the d block, and aug-cc-pwCVnZ less its highest diffuse shell for the heavier p block, with core potentials from Cu on. The d block's outer cores and the heavier p block's d shells are correlated, and other cores are frozen. On 14 small reactions of ours, the local approximation was 0.014 eV (0.6% of their mean size) from canonical CCSD(T) on average, and at most 0.04 eV (3%), and bound every complex a little too weakly.", "charges_and_bond_orders": "Charges, Wiberg's bond orders (both in intrinsic atomic orbitals) and frontier levels are ωB97M-V's in SMD. Atoms are numbered by their lines in that point's own structure, and angles are in degrees.", "free_energies": "A free energy adds to each method's energy the zero-point and thermal terms of a rigid rotor and harmonic oscillator, with Grimme's free-rotor entropy for soft modes, at 1 mol/L. Each state is the lowest arrangement that was found for it, with no symmetry number or entropy of conformers, so values are for one bond. Changes of conformer and of hydrogen bonds, the moves of protons away from an intermediate's centre or within the reactants' and products' complexes, and a metal's uptake of water are all taken to be fast.", "barriers_and_rates": "The barrier is the largest rise in free energy along the path, from the separate reactants, their complex, or any intermediate that is reached before that rise's top. B3LYP-D4, with estimated thermal terms, judges which minima off the path are so reached. But where such a minimum seemed deep enough to raise the barrier, and its way in lay within about 30 kJ/mol of that top, ωB97M-V at 25 °C settles it for all methods. Every method's barrier is along the path that is lowest by ωB97M-V, which needn't be its own lowest. Rates are Eyring's, with no tunnelling or recrossing. The continuum is that of pure water at 25 °C at every temperature, which is a rough stand-in for a hot or concentrated bath, and its own entropy is counted in the energy. Bringing molecules together costs a gas's entropy here, so a barrier from the separate reactants probably grows too fast with temperature, by roughly 15 kJ/mol in 100 K, and these rates give no reliable activation energy."}, "known_errors": "These calculations missed their check against measurements, in every method. On 31 measured rates of molecules in water, ωB97M-V's barriers are 13 kJ/mol (17%) off on average, which is over a hundredfold in rate. It orders 49 of 53 clearly different pairs of molecules' rates rightly, but its differences are about as far off as the measured ones are large. Against 19 etch rates of Si, Ge and their compounds, each taken as one site's barrier, it's 27 kJ/mol (30%) off, and orders only 16 of 21 clear pairs rightly, so it doesn't predict selectivities. Its 22 activation energies are 30 kJ/mol (51%) too low on average. No molecule tested an oxidation, fluoride's attack on Si, or any bond of Si or Ge but Si–O, and nothing tested HfO₂, ZrO₂, a low-k film or any III–V compound but AlN. For Si–O bonds, ωB97M-V's barriers are 13 kJ/mol (19%) too high on average for four methylsiloxanes with H₃O⁺ and OH⁻, but 30 (30%) too low against six etch rates of silica. In our own tests, three new searches in place of the one, with an earlier and less thorough way of following them up, moved 102 barriers by 4 kJ/mol (6%) on average, 13 of them by over 10, and by at most 26. Converging and vibrating the structures again in a triple-zeta basis on every atom moved 21 smaller cases' barriers by 1.2 kJ/mol (1.4%) on average, and by at most 4. The forces leave out the grid's response. Adding it, on a finer grid, moved 34 structures' free energies by 0.3 kJ/mol on average (0.4% of a typical barrier), and by at most 3.", "separate_reactants": {"about": "The zero of every level is the cluster alone at 1 mol/L, and the etchant together with its waters at 1 mol/L, each in the continuum.", "cluster": {"centre": "Si2", "centre's_charge": 0.7, "centre's_neighbours": [{"atoms": "Si2–O1", "group": "OH, which leaves", "length_ang": 1.676, "bond_order": 0.74, "charge": -0.91, "hydrogen_bonds_accepted": 0}, {"atoms": "Si2–Si3", "group": "SiH₃", "length_ang": 2.355, "bond_order": 0.96, "charge": 0.35, "angle_from_the_leaving_atom": 112}, {"atoms": "Si2–Si4", "group": "SiH₃", "length_ang": 2.355, "bond_order": 0.96, "charge": 0.35, "angle_from_the_leaving_atom": 112}, {"atoms": "Si2–H6", "group": "H", "length_ang": 1.486, "bond_order": 0.93, "charge": -0.14, "angle_from_the_leaving_atom": 104}], "highest_filled_eV": -9.28, "lowest_empty_eV": 0.769}, "etchant_with_its_waters": {"molecules": "F⁻ + 3 H₂O", "highest_filled_eV": -11.043, "imaginary_modes_counted_as_real_per_cm": ["44i"]}}, "mechanism": "associative: the centre takes a new group, and the bond breaks afterwards", "lowest_path_found": [{"point": "the reactants' complex", "molecules": "Si₃H₈O + F⁻ + 3 H₂O", "free_energy_at_25_C_kJ_per_mol": {"ωB97M-V": 21.2, "PBE0-D3(BJ)": 17.8, "r²SCAN-D4": 15.1, "LC-ωPBE-D3(BJ)": 23.5, "CCSD(T)": 22.9, "ωB97M-V in C-PCM": 21.2}, "energy_without_thermal_terms_by_ωB97M-V_kJ_per_mol": -45.9, "centre": "Si2", "centre's_charge": 0.69, "centre's_neighbours": [{"atoms": "Si2–O4", "group": "OH, which leaves", "length_ang": 1.661, "bond_order": 0.77, "charge": -0.92, "hydrogen_bonds_accepted": 1}, {"atoms": "Si2–Si1", "group": "SiH₃", "length_ang": 2.356, "bond_order": 0.96, "charge": 0.35, "angle_from_the_leaving_atom": 112}, {"atoms": "Si2–Si3", "group": "SiH₃", "length_ang": 2.357, "bond_order": 0.95, "charge": 0.33, "angle_from_the_leaving_atom": 112}, {"atoms": "Si2–H12", "group": "H", "length_ang": 1.489, "bond_order": 0.92, "charge": -0.14, "angle_from_the_leaving_atom": 106}]}, {"point": "saddle 1", "what": "Between the two ends of its descents, Si2–F5 forms.", "unstable_mode_per_cm": "81i", "that_mode_mostly_changes": ["Si2–F5"], "free_energy_at_25_C_kJ_per_mol": {"ωB97M-V": 42.3, "PBE0-D3(BJ)": 49.3, "r²SCAN-D4": 42.5, "LC-ωPBE-D3(BJ)": 52.0, "CCSD(T)": 50.5, "ωB97M-V in C-PCM": 36.8}, "energy_without_thermal_terms_by_ωB97M-V_kJ_per_mol": -29.9, "centre": "Si2", "centre's_charge": 0.76, "centre's_neighbours": [{"atoms": "Si2–O4", "group": "OH, which leaves", "length_ang": 1.702, "bond_order": 0.69, "charge": -0.88, "hydrogen_bonds_accepted": 1}, {"atoms": "Si2–Si1", "group": "SiH₃", "length_ang": 2.347, "bond_order": 0.95, "charge": 0.35, "angle_from_the_leaving_atom": 119}, {"atoms": "Si2–Si3", "group": "SiH₃", "length_ang": 2.349, "bond_order": 0.94, "charge": 0.34, "angle_from_the_leaving_atom": 119}, {"atoms": "Si2–F5", "group": "F", "length_ang": 2.112, "bond_order": 0.21, "charge": -0.69, "hydrogen_bonds_accepted": 1, "angle_from_the_leaving_atom": 82}, {"atoms": "Si2–H12", "group": "H", "length_ang": 1.521, "bond_order": 0.83, "charge": -0.25, "angle_from_the_leaving_atom": 94}]}, {"point": "intermediate 1", "what": "an adduct", "molecules": "Si₃H₈OF⁻ + 3 H₂O", "free_energy_at_25_C_kJ_per_mol": {"ωB97M-V": 29.2, "PBE0-D3(BJ)": 38.1, "r²SCAN-D4": 32.4, "LC-ωPBE-D3(BJ)": 38.4, "CCSD(T)": 37.9, "ωB97M-V in C-PCM": 23.7}, "energy_without_thermal_terms_by_ωB97M-V_kJ_per_mol": -39.8, "centre": "Si2", "centre's_charge": 0.74, "centre's_neighbours": [{"atoms": "Si2–O4", "group": "OH, which leaves", "length_ang": 1.798, "bond_order": 0.53, "charge": -0.92, "hydrogen_bonds_accepted": 1}, {"atoms": "Si2–Si1", "group": "SiH₃", "length_ang": 2.355, "bond_order": 0.94, "charge": 0.32, "angle_from_the_leaving_atom": 98}, {"atoms": "Si2–Si3", "group": "SiH₃", "length_ang": 2.351, "bond_order": 0.95, "charge": 0.35, "angle_from_the_leaving_atom": 99}, {"atoms": "Si2–F5", "group": "F", "length_ang": 1.934, "bond_order": 0.31, "charge": -0.67, "hydrogen_bonds_accepted": 1, "angle_from_the_leaving_atom": 174}, {"atoms": "Si2–H12", "group": "H", "length_ang": 1.484, "bond_order": 0.9, "charge": -0.17, "angle_from_the_leaving_atom": 90}]}, {"point": "saddle 2", "what": "Between the two ends of its descents, Si2–O4 breaks, H19 moves from O6 to O8 and H22 moves from O8 to O4.", "unstable_mode_per_cm": "718i", "that_mode_mostly_changes": ["O6–H19", "O8–H19"], "free_energy_at_25_C_kJ_per_mol": {"ωB97M-V": 81.2, "PBE0-D3(BJ)": 81.8, "r²SCAN-D4": 73.4, "LC-ωPBE-D3(BJ)": 86.8, "CCSD(T)": 90.6, "ωB97M-V in C-PCM": 79.6}, "energy_without_thermal_terms_by_ωB97M-V_kJ_per_mol": 25.2, "note": "By ωB97M-V, with the thermal terms, it lies under a neighbouring minimum, and so is no barrier from that side.", "centre": "Si2", "centre's_charge": 0.72, "centre's_neighbours": [{"atoms": "Si2–O4", "group": "OH₂, which leaves", "length_ang": 2.503, "bond_order": 0.14, "charge": -0.76, "hydrogen_bonds_accepted": 1}, {"atoms": "Si2–Si1", "group": "SiH₃", "length_ang": 2.346, "bond_order": 0.97, "charge": 0.37, "angle_from_the_leaving_atom": 77}, {"atoms": "Si2–Si3", "group": "SiH₃", "length_ang": 2.347, "bond_order": 0.97, "charge": 0.37, "angle_from_the_leaving_atom": 79}, {"atoms": "Si2–F5", "group": "F", "length_ang": 1.679, "bond_order": 0.53, "charge": -0.63, "hydrogen_bonds_accepted": 0, "angle_from_the_leaving_atom": 176}, {"atoms": "Si2–H12", "group": "H", "length_ang": 1.48, "bond_order": 0.92, "charge": -0.15, "angle_from_the_leaving_atom": 75}], "other_changing_bonds": [{"atoms": "O4–H22", "length_ang": 1.023, "bond_order": 0.66}, {"atoms": "O6–H19", "length_ang": 1.274, "bond_order": 0.39}, {"atoms": "O8–H19", "length_ang": 1.163, "bond_order": 0.48}, {"atoms": "O8–H22", "length_ang": 1.56, "bond_order": 0.19}], "other_imaginary_modes_counted_as_real_per_cm": ["6i"]}, {"point": "the products' complex", "molecules": "Si₃H₇F + OH⁻ + 3 H₂O", "free_energy_at_25_C_kJ_per_mol": {"ωB97M-V": 87.4, "PBE0-D3(BJ)": 90.1, "r²SCAN-D4": 83.4, "LC-ωPBE-D3(BJ)": 94.6, "CCSD(T)": 95.1, "ωB97M-V in C-PCM": 87.5}, "energy_without_thermal_terms_by_ωB97M-V_kJ_per_mol": 23.7, "centre": "Si2", "centre's_charge": 0.72, "centre's_neighbours": [{"atoms": "Si2–O4", "group": "OH₂, which leaves", "length_ang": 2.549, "bond_order": 0.12, "charge": -0.75, "hydrogen_bonds_accepted": 1}, {"atoms": "Si2–Si1", "group": "SiH₃", "length_ang": 2.347, "bond_order": 0.97, "charge": 0.37}, {"atoms": "Si2–Si3", "group": "SiH₃", "length_ang": 2.347, "bond_order": 0.97, "charge": 0.37}, {"atoms": "Si2–F5", "group": "F", "length_ang": 1.675, "bond_order": 0.54, "charge": -0.62, "hydrogen_bonds_accepted": 0}, {"atoms": "Si2–H12", "group": "H", "length_ang": 1.48, "bond_order": 0.92, "charge": -0.15}]}], "barrier": {"at_25_C_kJ_per_mol": {"ωB97M-V": 87.4, "PBE0-D3(BJ)": 90.1, "r²SCAN-D4": 83.4, "LC-ωPBE-D3(BJ)": 94.6, "CCSD(T)": 95.1, "ωB97M-V in C-PCM": 87.5}, "range_over_the_methods_kJ_per_mol": 11.7, "that_range_as_percent_of_ωB97M-V's_barrier": 13, "by_ωB97M-V_it_runs": "from the separate reactants to the products' complex", "its_parts_by_ωB97M-V_kJ_per_mol": {"energy_in_a_vacuum": -10.2, "the_continuum": 33.9, "zero_point_energy": 7.3, "thermal_enthalpy": -2.5, "minus_T_times_entropy": 58.9}, "the_same_rise_by_the_structures'_B3LYP-D4_kJ_per_mol": 92.7}, "rates": [{"celsius": 25, "barrier_by_ωB97M-V_kJ_per_mol": 87.4, "log10_of_the_rate_per_second_with_1_mol_per_L_of_etchant": {"ωB97M-V": -2.5, "PBE0-D3(BJ)": -3.0, "r²SCAN-D4": -1.8, "LC-ωPBE-D3(BJ)": -3.8, "CCSD(T)": -3.9, "ωB97M-V in C-PCM": -2.5}, "log10_of_the_dilute_rate_constant_from_the_separate_reactants_by_ωB97M-V_L_per_mol_s": -2.5}, {"celsius": 80, "barrier_by_ωB97M-V_kJ_per_mol": 98.0, "log10_of_the_rate_per_second_with_1_mol_per_L_of_etchant": {"ωB97M-V": -1.6, "PBE0-D3(BJ)": -2.0, "r²SCAN-D4": -1.0, "LC-ωPBE-D3(BJ)": -2.7, "CCSD(T)": -2.8, "ωB97M-V in C-PCM": -1.6}}], "net_reaction": {"about": "That bond's reaction with the neutral reagent, between separate molecules in the continuum with no explicit water, each at 1 mol/L but for water, which is pure. Against eight measured equilibria, ωB97M-V's net reactions are 28 kJ/mol (109%) too favourable for the four in which HF replaces a borate's OH, and 6 (47%) off on average for the rest. Against the NBS tables (Wagman et al., J. Phys. Chem. Ref. Data 11, Suppl. 2, 1982), ωB97M-V in SMD hydrates a lone HF 14 kJ/mol (43%) too weakly, and a water 4 kJ/mol (16%) too strongly, which by itself makes the side with HF too high.", "smiles": "F + O[SiH]([SiH3])[SiH3] >> F[SiH]([SiH3])[SiH3] + O", "free_energy_at_25_C_kJ_per_mol": {"ωB97M-V": -32.0, "PBE0-D3(BJ)": -29.0, "r²SCAN-D4": -32.1, "LC-ωPBE-D3(BJ)": -30.5, "CCSD(T)": -31.5, "ωB97M-V in C-PCM": -29.2}, "energy_without_thermal_terms_by_ωB97M-V_kJ_per_mol": -40.6}, "other_saddles_or_held_points": {"about": "These are the structures' own B3LYP-D4 energies, with no thermal terms, above the reactants' complex. None is on the paths above.", "list": [{"between": ["intermediate 1", "an adduct"], "is_a_saddle": true, "energy_kJ_per_mol": 71.3, "changing_bonds_ang": ["O–H 1.02", "O–H 1.25", "O–H 1.18", "O–H 1.57"]}, {"between": ["the products' complex", "an adduct"], "is_a_saddle": false, "energy_kJ_per_mol": 82.3, "changing_bonds_ang": ["Si–O 3.37"]}]}, "starts_in_the_search": 9038, "doubts": ["Some of these results are doubtful; see the notes after them."], "series": ["Si–OH, with H or SiH₃ on the centre, in which what changes is the number of SiH₃ groups on the centre", "SiH(SiH₃)₂–OH with each etchant"], "structures_ang": {"the separate cluster": ["O -0.884 -1.201 -1.616", "Si -0.354 0.138 -0.758", "Si -1.498 0.364 1.288", "Si 1.972 0.069 -0.392", "H -0.777 -2.074 -1.207", "H -0.682 1.289 -1.640", "H -1.045 1.600 1.982", "H -2.969 0.446 1.080", "H -1.213 -0.800 2.169", "H 2.719 -0.046 -1.674", "H 2.406 1.311 0.303", "H 2.326 -1.096 0.463"], "the reactants' complex": ["Si -0.194 0.828 -2.992", "Si 0.068 1.459 -0.738", "Si 2.012 0.459 0.141", "O -1.271 1.108 0.178", "F -1.613 -1.320 0.689", "O -0.756 1.470 2.973", "O -0.494 -2.942 -1.024", "O -0.291 -1.304 2.927", "H -0.279 -0.653 -3.128", "H 0.976 1.294 -3.786", "H -1.427 1.413 -3.586", "H 0.231 2.938 -0.692", "H 2.311 0.946 1.514", "H 1.867 -1.020 0.195", "H 3.177 0.777 -0.731", "H -1.448 0.121 0.362", "H -0.998 1.522 2.027", "H -0.527 0.519 3.079", "H -0.920 -2.306 -0.387", "H -0.277 -2.404 -1.799", "H 0.627 -1.534 2.721", "H -0.776 -1.370 2.057"], "saddle 1": ["Si -2.405 -0.226 2.508", "Si -1.474 -0.143 0.355", "Si -0.617 1.949 -0.283", "O -0.770 -1.556 -0.280", "F 0.293 -0.132 1.512", "O 0.175 -1.204 -2.907", "O 2.692 -0.182 -2.216", "O 2.684 -0.221 0.515", "H -1.950 0.905 3.365", "H -2.012 -1.487 3.203", "H -3.899 -0.188 2.517", "H -2.708 -0.246 -0.527", "H -1.507 2.694 -1.223", "H -0.405 2.843 0.891", "H 0.700 1.812 -0.966", "H 0.064 -1.763 0.171", "H 1.062 -0.829 -2.704", "H -0.216 -1.366 -2.022", "H 2.750 0.754 -2.457", "H 2.688 -0.187 -1.224", "H 1.768 -0.196 0.911", "H 3.088 -1.031 0.860"], "intermediate 1": ["Si -1.740 -0.754 -0.353", "Si -0.087 0.908 -0.129", "Si -0.843 3.134 -0.107", "O 0.570 0.847 -1.802", "F -0.626 0.896 1.729", "O 0.650 -1.168 2.808", "O 1.645 -1.625 -1.935", "O 1.766 -2.693 0.685", "H -1.473 -1.946 0.501", "H -1.905 -1.257 -1.749", "H -3.074 -0.232 0.067", "H 1.263 0.593 0.400", "H -0.821 3.792 -1.447", "H -0.013 3.985 0.796", "H -2.244 3.231 0.395", "H -0.075 1.005 -2.507", "H 0.141 -0.395 2.458", "H -0.014 -1.731 3.232", "H 2.559 -1.552 -2.246", "H 1.286 -0.697 -1.965", "H 1.354 -2.099 1.350", "H 1.679 -2.242 -0.183"], "saddle 2": ["Si -2.235 -1.776 -0.386", "Si -1.579 0.474 -0.299", "Si -1.466 1.428 1.842", "O 0.413 -0.719 0.636", "F -2.853 1.286 -1.031", "O 3.093 0.666 -1.687", "O 1.681 -1.615 -1.800", "O 2.424 0.898 0.643", "H -2.092 -2.408 0.952", "H -1.412 -2.544 -1.357", "H -3.661 -1.899 -0.799", "H -0.464 0.842 -1.199", "H -2.597 2.369 2.076", "H -1.531 0.369 2.884", "H -0.199 2.184 2.025", "H 0.373 -1.197 1.477", "H 1.160 -1.511 -0.980", "H 2.651 1.351 -2.209", "H 2.742 0.843 -0.475", "H 2.221 -0.771 -1.826", "H 2.128 1.804 0.809", "H 1.204 -0.073 0.705"], "the products' complex": ["Si -2.349 -1.681 -0.372", "Si -1.718 0.577 -0.266", "Si -1.512 1.482 1.890", "O 0.339 -0.648 0.610", "F -3.015 1.397 -0.937", "O 3.170 0.484 -1.817", "O 1.547 -1.601 -1.855", "O 2.391 0.996 0.516", "H -1.545 -2.421 -1.379", "H -3.784 -1.809 -0.747", "H -2.161 -2.333 0.951", "H -0.623 0.954 -1.188", "H -2.618 2.438 2.178", "H -1.564 0.403 2.911", "H -0.226 2.211 2.043", "H 0.341 -1.128 1.452", "H 1.050 -1.455 -1.028", "H 4.108 0.245 -1.797", "H 2.751 0.817 -0.466", "H 2.203 -0.831 -1.871", "H 2.093 1.918 0.529", "H 1.121 -0.013 0.644"]}, "notes_on_the_results": {"doubts": ["The highest point of the climb is the products' complex, and no saddle, so the barrier is only a rough one."]}, "run_times": ["search by a learned potential (OrbMol-v2) plus a model of solvation, 4 runs (10 to 22 atoms): 17 to 1,246 s each on 16 vCPUs (AMD EPYC, Intel Xeon).", "convergence of saddles, with the descents to their ends, by B3LYP-D4 in C-PCM water, in PySCF, 4 runs (22 atoms): 254 to 475 s each on 8 vCPUs (AMD EPYC, Intel Xeon).", "relaxation of the lowest candidates by B3LYP-D4 in C-PCM water, in PySCF, 3 runs (22 atoms): 209 to 310 s each on 8 vCPUs (AMD EPYC).", "vibrations by B3LYP-D4 in C-PCM water, in PySCF, 5 runs (22 atoms): 393 to 676 s each on 16 vCPUs (AMD EPYC, Intel Xeon).", "def2-TZVPD single points in PySCF, in four functionals in SMD water, and in ωB97M-V also in C-PCM and a vacuum, 12 runs (2 to 22 atoms): 11 to 527 s each on 4 vCPUs (AMD EPYC, Intel Xeon).", "relaxation of the lowest candidates by B3LYP-D4 in C-PCM water, in PySCF, 5 runs (2 to 12 atoms): 12 to 149 s each on 4 vCPUs (AMD EPYC, Intel Xeon).", "vibrations by B3LYP-D4 in C-PCM water, in PySCF, 5 runs (2 to 12 atoms): 7 to 205 s each on 4 vCPUs (AMD EPYC, Intel Xeon).", "search by a learned potential (OrbMol-v2) plus a model of solvation, 2 runs (2 to 3 atoms): 10 to 11 s each on 4 vCPUs (AMD EPYC)."]}